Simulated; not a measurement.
{"formula": "CaCo2Mn4O12", "space_group": "P1", "property": "orbital make-up of the electronic states", "method": {"name": "r²SCAN+U+rVV10 (U = 2.3 eV on Co and 1.7 eV on Mn), with Löwdin's projections of the states", "program": "our DFT code", "known_error": "In our tests on eleven compounds of Cr to Ni, VASP's U, which acts on other orbitals than our DFT code's, gave the d states 1 to 9 points more of the valence edge, in one made the lowest empty state another band's, and moved the d states' centre up by up to 0.4 eV and the anion's p down by up to 0.6 in the five where those were compared, while another choice of orbitals often changes a share by 10 to 60% of itself."}, "notes": ["Our DFT code projects the states on free atoms' orbitals, made orthogonal by Löwdin's method, and our own script averages over energy, so counts and shares are approximate.", "A shell's centre is the mean energy of the middle 80% of its filled states, over all its element's atoms, and its marks are the means around their 10% and 90% points. Its count includes its share of the bonds, so a formally empty shell has one too.", "What a shell has below the lowest energy that is counted, as in the 2s bands of N, O and F, is left out, so its count can be short.", "Energies are from the valence-band top, and states are counted down to −12 eV. A shell may have gaps between its marks, so its centre is a mean and needn't be a level. Weight in a distant band can pull a mark far out, and the centre too.", "The U lowers the filled states of the shell that it acts on and raises the empty ones, so these figures depend on its size.", "The shares of the highest filled and the lowest empty state are means over any states that are degenerate with them. Those within 0.3 eV can differ, since a flatter band nearby can outweigh that state.", "The rest of the states lies in shells that aren't named, such as most elements' outer s, or in no orbital, as between the atoms. Most metals' empty p shells aren't projected on, so their neighbours' counts and shares take in part of that weight.", "The empty d shell of Ca is projected on for the shares, and not for the counts.", "The d shell of Ca is wide enough to take in part of the neighbours' states, so its weight in the filled states can be too high.", "The remaining notes are on the crystal's structure and ground state.", "In our tests on oxides, the gap in r²SCAN with a U missed measured ones by 0.5 eV on average, and was about as often too wide as too narrow.", "r²SCAN+U+rVV10 can choose the wrong magnetic order, or give one to a crystal that really has none."], "caution": "The crystal's structure or ground state is in some doubt; see the notes after the results.", "values": {"filled_shells": {"Co 3d": {"electrons_per_atom": 7.2, "centre_eV": -2.15, "lower_mark_eV": -5.1, "upper_mark_eV": -0.6}, "Mn 3d": {"electrons_per_atom": 4.8, "centre_eV": -4.16, "lower_mark_eV": -6.4, "upper_mark_eV": -1.7}, "O 2p": {"electrons_per_atom": 4.9, "centre_eV": -3.33, "lower_mark_eV": -5.7, "upper_mark_eV": -1.0}}, "shares_within_0.3_eV_of_the_valence_band_top_percent": {"O 2p": 62, "Co 3d": 23, "Mn 3d": 11, "the rest": 3}, "shares_within_0.3_eV_of_the_conduction_band_bottom_percent": {"Mn 3d": 50, "O 2p": 37, "Co 3d": 4, "Ca 3d": 1, "the rest": 7}, "shares_of_the_highest_filled_state_percent": {"O 2p": 65, "Co 3d": 21, "Mn 3d": 11, "the rest": 3}, "shares_of_the_lowest_empty_state_percent": {"Mn 3d": 51, "O 2p": 32, "Co 3d": 6, "Ca 3d": 1, "the rest": 10}, "other_spins_edge_below_the_valence_band_top_eV": 0.45, "other_spins_edge_above_the_conduction_band_bottom_eV": 0.53, "top_and_bottom_have_opposite_spins": false}, "structure": {"cell": {"a": 4.897, "b": 4.9, "c": 10.028, "alpha": 80.64, "beta": 84.84, "gamma": 59.98}, "sites": [["Ca", "1a", 0.0059, 0.0043, -0.0018], ["Co", "1a", 0.3348, 0.7696, 0.7226], ["Co", "1a", 0.6769, 0.9152, 0.2735], ["Mn", "1a", 0.0118, 0.2484, 0.2783], ["Mn", "1a", 0.3464, 0.579, 0.2783], ["Mn", "1a", 0.6653, 0.1059, 0.718], ["Mn", "1a", 0.9998, 0.4408, 0.718], ["O", "1a", 0.0167, 0.615, 0.1722], ["O", "1a", 0.0092, 0.8842, 0.3704], ["O", "1a", 0.3359, 0.4685, 0.6253], ["O", "1a", 0.3278, 0.0742, 0.8239], ["O", "1a", 0.3399, 0.9478, 0.1716], ["O", "1a", 0.3424, 0.2174, 0.3709], ["O", "1a", 0.6695, 0.802, 0.6253], ["O", "1a", 0.6718, 0.3974, 0.8246], ["O", "1a", 0.6839, 0.2804, 0.1723], ["O", "1a", 0.6759, 0.5506, 0.3709], ["O", "1a", 1.0023, 0.1355, 0.6258], ["O", "1a", 0.9951, 0.7417, 0.824]], "relaxed_in": "r²SCAN+U+rVV10 (U = 2.3 eV on Co and 1.7 eV on Mn)", "starting_structure": "a calculated one from the Alexandria database"}, "ground_state": {"method": "r²SCAN+U+rVV10", "program": "our DFT code", "energy_above_hull_meV_per_atom": 56, "magnetic_order": "ferromagnetic", "kind_of_order_is_decided_in_this_method": false}, "notes_on_the_results": {"notes": ["The remaining notes are on the crystal's structure and ground state.", "The crystal's relaxation moved far from the starting structure.", "The magnetic order is undecided, since the lowest states are too close to rank with confidence."]}, "run_times": {"this_property": ["Our DFT code, r²SCAN+U+rVV10 single point with density of states, 2 runs (19 atoms, 108 k-points, 1,014-point k-mesh for the density of states, spin-polarised): 6.6 to 7.5 min each on 16 vCPUs (AMD EPYC).", "Of these, the runs added for the analysis of the shells (methods run: r²SCAN+U+rVV10) used 1.8 vCPU-hours.", "Of these, the runs added for the analysis of the band edges (methods run: r²SCAN+U+rVV10) used 2.0 vCPU-hours.", "A calculation may also rest on runs that weren't added for it."]}}